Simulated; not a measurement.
{"formula": "MgBeSn2As4", "space_group": "I-4", "property": "point defect", "of": {"defect": "interstitial H"}, "method": {"name": "HSE06 supercell at one k-point, with the atoms held where r²SCAN+rVV10 left them after a search in PBEsol, and corrected for its size", "program": "VASP 6.6.1, with our DFT code for the band gap and the permittivities, our DFT code for the step to the valence-band top, and pydefect 0.10.1 for the correction", "known_error": "Hydrogen's levels were 0.09 eV from measured ones on average in eight semiconductors. Any check of this hybrid's levels against measurement, here or in the notes, used r²SCAN's step from the supercell's highest filled level to the valence-band top. None was repeated with the hybrid's own step, which is used here. That step is calculated in our DFT code, and is taken to be the same in VASP."}, "notes": ["Charges from +1 to −1 were calculated, in a supercell of 48 atoms whose images lie 10.9 Å apart. There, at one mean-value k-point, away from Γ, VASP relaxed ten defect structures with PBEsol, and then, with r²SCAN+rVV10, the best at each charge that the defect held. A relaxation stops, often at its first step in the second functional, once it is predicted to gain under 4 meV more in the first or 8 meV in the second, and that gain is counted. One that runs out of steps may have up to 50 meV left. The size correction (after Kumagai and Oba) uses a static permittivity of 13.0 to 13.3 by axis.", "Only its likeliest places were calculated, so a lower one may have been missed. Only the nearest neighbours are listed, so longer bonds may be left out.", "The remaining notes are on the crystal's structure and ground state.", "With spin–orbit coupling a gap in r²SCAN+rVV10 is usually too narrow, so it needn't be nearer the real one than the gap without."], "caution": "The crystal's structure or ground state is in some doubt; see the notes after the results.", "values": {"host_band_gap_eV": 1.27, "stable_charges": [1, -1], "transition_levels": [{"charges": "+1/-1", "above_valence_band_eV": 0.92, "below_conduction_band_eV": 0.35}]}, "structure": {"cell": {"a": 5.787, "c": 11.729}, "sites": [["Mg", "2a", 0, 0, 0], ["Be", "2c", 0, 0.5, 0.25], ["Sn", "2b", 0, 0, 0.5], ["Sn", "2d", 0, 0.5, 0.75], ["As", "8g", 0.2217, 0.273, 0.1341]], "relaxed_in": "r²SCAN+rVV10", "starting_structure": "a calculated one from the Open Quantum Materials Database"}, "ground_state": {"method": "r²SCAN+rVV10", "program": "our DFT code", "energy_above_hull_meV_per_atom": 23, "magnetic_order": "none"}, "notes_on_the_results": {"notes": ["VASP then ran HSE06 on three of the defect's structures and on the perfect cell, with the atoms held. Those are the states that were stable in r²SCAN or might become so, and the hybrid hasn't tested any other charge. The valence-band top is the perfect cell's highest level, moved by HSE06's own step from its k-point to the true top, and the gap of 1.3 eV is HSE06's by our DFT code. These values leave out spin–orbit coupling, which narrows the ground state's gap by 0.10 eV. The step from the perfect cell's highest filled level to the valence-band top is 0.43 eV, by two HSE06 runs in our DFT code on r²SCAN+rVV10's structures: the perfect supercell at its one k-point, and the crystal's own cell on a k-mesh. Having only one k-point shifts that level, usually downwards through the exact exchange, and counting the step from it cancels that error.", "As the Fermi level rises through the gap, the defect's charge goes from +1 to −1. (+1/−1) lies 0.92 eV above the valence-band top and 0.35 eV below the conduction-band bottom. It takes more than one electron at once (negative U), and there the charge 0 lies 0.31 eV higher.", "Counting from the valence-band top, the study from r²SCAN+rVV10's energies, in the same gap, has (+1/−1) at 0.87 eV.", "At a charge of +1, it has 1 As at 1.55 Å and 1 Be at 1.79 Å. At a charge of −1, it has 1 As at 1.54 Å, and one As atom has moved 0.8 Å towards it.", "The remaining notes are on the crystal's structure and ground state.", "At its size, the gap in r²SCAN+rVV10 is typically 20 to 40% too narrow, by our tests, and can be under half the real one."]}, "run_times": {"this_property": ["Our DFT code, r²SCAN single point, 2 runs (8 atoms): 7 s (200 k-points) and 8 s (4×4×4 k-mesh) on 4 vCPUs.", "Our DFT code, r²SCAN single point with band energies, 2 runs (8 atoms, 128 k-points): 10 s (bands at 8 k-points) and 16 s (bands at 97 k-points) on 4 vCPUs.", "Our DFT code, HSE06 single point with band energies (8 atoms, 75 k-points, bands at 2 k-points): 49 s on 16 vCPUs (AMD EPYC).", "Our DFT code, r²SCAN single point with band energies (8 atoms, 5×5×5 k-mesh, bands at 4 k-points): 8 s on 4 vCPUs (Intel Xeon 6975P-C).", "Our DFT code, r²SCAN DFPT Γ-point phonons, permittivity and Born charges with their ground state (8 atoms, 128 k-points, 9×9×9 k-mesh for the density and further k-points of its own for the field's response): 9.2 min on 4 vCPUs (Intel Xeon Platinum 8259CL).", "pydefect, finite-size charge corrections, 12 runs: 2 to 3 s each on 4 vCPUs (AMD EPYC), summing to 33 s.", "Our DFT code, HSE06 single point of the perfect supercell for the step to the valence-band top (48 atoms, 1 k-point): 26 s on 16 vCPUs (Intel Xeon).", "Our DFT code, HSE06 single point with band edges for the step to the valence-band top (8 atoms, 125 k-points): 23 s on 16 vCPUs (Intel Xeon).", "Its runs, timed or not, include those on the perfect crystal, and the semilocal search for the defect's structures."]}}